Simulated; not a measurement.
{"property": "adsorption energy", "adsorbate": "Ni(dmamp)2", "adsorbate_name": "bis(1-dimethylamino-2-methyl-2-propoxo)nickel", "adsorbate_formula": "C12H28N2NiO2", "surface": "α-cristobalite SiO₂(101) with 4.9 single silanols per nm²", "series": ["Adsorption of compounds of Ni on α-cristobalite SiO₂(101) with 4.9 single silanols per nm², changing the ligands", "Adsorption of Ni(dmamp)2 on the metals, nitrides and oxides that meet in selective deposition, changing the surface"], "definition": "The energy of the slab with one adsorbate, less those of the relaxed clean slab and the free adsorbate, so that a negative one means binding. It has no zero-point, thermal or spin–orbit term.", "method": "Plane-wave PAW DFT, with a dipole correction and Gaussian smearing of 0.01 eV, extrapolated to none. r²SCAN+rVV10 relaxed the slabs at a cutoff of 570 eV with the Γ point. rev-vdW-DF2, RPBE-D3, HSE06-D3 and ωB97M-V are self-consistent single points on those structures, at 510 eV (570 for ωB97M-V). D3 is the dftd3 library's, with zero damping for RPBE and Becke–Johnson damping for HSE06. The free adsorbate is in a box, at Γ, relaxed from a conformer that the learned potential OrbMol chose. The DFT code's cutoffs are the middle of a smooth edge, and its single points have its search for lower electronic states. The slab's runs have no spin, and that with the adsorbate was tested for a magnetic state.", "slab": "The slab was cut from the bulk crystal, with two sheets of tetrahedra. Its lowest layers are held at the bulk's places, and their cut bonds are capped with H. Its top was annealed with the learned potential PET-MAD-S 1.6, and r²SCAN+rVV10 then chose among several forms. Its cell has 64 O, 32 Si and 16 H, and one adsorbate on one side, which is 0.61 per nm².", "search": "The learned potential PET-MAD with D3 and another learned potential proposed poses from 240 starts and 48 further moves. DFT took a few steps in 10 trials, and went on to relax 2. The search was for the whole molecule, and didn't look for its reactions, whose products may lie much lower. Starts were put in contact, so a barrier may lie between the gas and a structure here.", "known_errors": "Against 14 measured energies of small molecules on hydroxylated silica, r²SCAN+rVV10 failed our check. It missed them by 0.51 eV on average (95% of their mean), mostly binding too strongly, and changes between like cases by 0.30 eV (326%). The other methods' errors in the energies were 83% in rev-vdW-DF2, 78% in RPBE-D3, 101% in HSE06-D3 and 93% in ωB97M-V. All but one of those cases set a powder against the best site of a small patch of glass, which has deep hollows and strained Si. They leave out additions across a Si–O bond, by a rule made after the first results. On quartz, the one crystal, r²SCAN+rVV10's error was 5%. None of those adsorbates had Ni. In 76 adsorptions of molecules on silicon and, less often, its oxide and nitride, mostly weak ones, the mean differences from our values corrected to CCSD(T) were 8% (0.05 eV) for r²SCAN+rVV10, 10% for rev-vdW-DF2, 12% for ωB97M-V, 15% for RPBE-D3 and 17% for HSE06-D3. In 70 random cases, two searches that were at least as thorough as this one differed by over 0.05 eV in five (by up to 1.2 eV, or about 50%), and in a sixth only one of them found a minimum with the molecule whole. So a lower structure is missed in a few per cent or more. In 25 cases, 1.3 to 2 times the area moved the energy by 0.02 eV on average (1%), and 0.19 at most. In 27 cases on nine crystalline faces, a slab half as thick again moved it by 0.01 eV on average (1%) and 0.08 at most, but on rutile TiO₂(110) the thickness moved it by up to 0.3 eV (12%).", "adsorption_energy_eV": {"r²SCAN+rVV10": -1.83, "rev-vdW-DF2": -1.65, "RPBE-D3": -1.68, "HSE06-D3": -1.87, "ωB97M-V": -1.86}, "agreement": "The 5 functionals agree on the sign. They span 0.22 eV, or 12% of r²SCAN+rVV10's value.", "log10_of_the_desorption_rate_per_s": {"about": "Only an estimate, which takes the binding energy for the barrier. Its prefactor of 1e16 per second is assumed, and could be off by two or three powers of ten. Each 0.1 eV of error in the energy is about another, and r²SCAN+rVV10 mostly binds too strongly, so the true rate is probably higher, and may lie outside the range. A reaction may come first.", "150 °C": {"r²SCAN+rVV10": -6, "range_over_the_functionals": [-6, -4]}, "300 °C": {"r²SCAN+rVV10": 0, "range_over_the_functionals": [0, 1]}}, "in_r²SCAN+rVV10": {"geometry": {"about": "A bond here is a distance within 0.4 Å of the sum of two covalent radii, or 0.3 Å with H.", "binding": "No atom of it is within bonding distance of the surface. It accepts 2 hydrogen bonds.", "hydrogen_bonds_ang": [{"surface O–H···O": 1.52}, {"surface O–H···O": 1.61}], "height_of_its_lowest_C_over_the_outermost_O_ang": 0.95, "its_most_changed_bonds_free_and_adsorbed_ang": {"C–O": [[1.399, 1.422], [1.399, 1.421]], "Ni–N": [[1.922, 1.941], [1.922, 1.936]], "Ni–O": [[1.831, 1.848], [1.832, 1.843]]}, "largest_move_in_the_slab_but_for_H_ang": {"O": 0.31}, "shortest_distance_to_its_periodic_images_ang": 3.26}, "parts_of_the_energy_eV": {"straining_the_slab": 0.61, "straining_the_adsorbate": 0.17, "between_its_periodic_images_without_the_slab": -0.02, "joining_the_two_in_those_shapes": -2.59}, "rVV10's_term_within_the_whole_eV": -0.64, "bader_charges_e": {"net_on_the_adsorbate's_atoms": 0.15, "at_its_closest_bonds_before_and_after": {"surface H (which had bonds to 1 O)": [0.62, 0.66], "adsorbate O (which had bonds to 1 C and 1 Ni)": [-1.12, -1.12]}}, "dipole_of_the_free_adsorbate_debye": 0.31, "shift_of_the_vacuum_level_on_adsorption_eV": -1.16, "other_relaxed_structures": [{"binding": "No atom of it is within bonding distance of the surface. It accepts 2 hydrogen bonds.", "energy_from_the_same_zero_eV": -1.65}], "structure": {"about": "In Å, from the slab's nearest atom, with z along the outward normal.", "cell_ang": [[12.857, 0.0, 0.0], [-2.052, 12.692, 0.0], [0.0, 0.0, 32.0]], "adsorbate": ["Ni 1.41 -1.32 1.44", "O 2.38 -2.86 1.10", "C 1.96 -3.91 1.96", "C 2.39 -5.26 1.38", "C 2.60 -3.74 3.34", "C 0.43 -3.86 1.98", "N -0.05 -2.44 2.05", "C -0.36 -2.05 3.44", "C -1.29 -2.30 1.25", "H 1.95 -5.42 0.39", "H 3.48 -5.30 1.29", "H 2.07 -6.08 2.03", "H 3.68 -3.87 3.25", "H 2.43 -2.73 3.72", "H 2.22 -4.46 4.06", "H 0.06 -4.27 1.04", "H -0.01 -4.43 2.81", "H -1.19 -2.66 3.82", "H 0.51 -2.19 4.08", "H -0.65 -1.00 3.44", "H -1.64 -1.27 1.34", "H -1.09 -2.53 0.21", "H -2.06 -2.97 1.64", "O 0.32 0.17 1.47", "C 1.01 1.38 1.78", "C 1.08 1.55 3.29", "C 0.25 2.55 1.17", "C 2.38 1.26 1.10", "N 2.92 -0.13 1.21", "C 3.75 -0.41 0.02", "C 3.79 -0.28 2.40", "H 0.07 1.74 3.68", "H 1.72 2.38 3.58", "H 1.44 0.64 3.78", "H 0.75 3.50 1.37", "H -0.76 2.59 1.59", "H 0.17 2.45 0.08", "H 2.24 1.45 0.03", "H 3.12 1.98 1.47", "H 4.22 -1.38 0.15", "H 4.52 0.36 -0.08", "H 3.12 -0.40 -0.87", "H 4.66 0.39 2.30", "H 3.25 -0.03 3.31", "H 4.13 -1.31 2.45"], "nearest_atoms_of_the_slab": ["H 0.00 0.00 0.00", "H 3.24 -3.30 -0.18", "O 0.21 -3.85 -1.24", "H 1.02 -3.43 -0.94", "O 1.44 1.38 -2.25", "O 2.60 -1.96 -2.70", "H 3.83 -6.02 -1.12", "O -0.22 -0.32 -0.95", "H -2.36 -0.55 -1.04", "O 3.71 -3.66 -0.99", "O 5.60 2.51 -1.20", "O 5.19 -1.82 -2.29", "Si 3.92 -2.84 -2.35", "O 3.94 1.53 -3.00", "O 4.01 -6.96 -1.25", "Si 0.15 0.39 -2.34", "O -3.30 -0.56 -1.30", "Si 5.48 1.92 -2.71", "H 6.48 2.79 -0.92", "O 6.32 0.55 -2.86", "Si 2.47 2.17 -3.22", "O -1.14 1.28 -2.78", "O 0.94 -5.83 -2.85", "O -2.75 -2.62 -2.89", "O 2.60 3.72 -2.78", "Si 0.10 -4.46 -2.74", "Si 1.42 -1.96 -3.82", "O 0.40 -0.75 -3.47"]}}, "orbital_levels_from_the_vacuum_eV": {"about": "A thin slab's edges differ from a thick crystal's, and may be those of either face. An empty level within 1.2 eV of the vacuum is left out.", "r²SCAN+rVV10": {"clean_slab_over_the_whole_zone": {"highest_filled": -8.31, "lowest_empty": -1.59}, "free_adsorbate": {"highest_filled": -3.37, "lowest_empty": -1.26}, "with_the_adsorbate_on_the_mesh": {"highest_filled": -4.07, "lowest_empty": -1.87, "shares_of_those_on_the_adsorbate": [0.97, 0.99]}}, "HSE06": {"clean_slab_over_the_whole_zone": {"highest_filled": -9.17, "lowest_empty": -1.4}, "free_adsorbate": {"highest_filled": -4.79}, "with_the_adsorbate_on_the_mesh": {"highest_filled": -5.59, "shares_of_those_on_the_adsorbate": [0.95]}}}, "runs_below": "They are those on the slab with its adsorbate, and any that ran out of memory. The references' had like inputs, and are left out with their warnings. The first steps were stopped after six on purpose, which the DFT code can call a failure.", "run_times": ["relaxations with a learned potential, and not DFT (157 atoms): 39 s on one shared H100.", "search for poses with the learned potential PET-MAD-S 1.6.0 and D3 (157 atoms): 2,247 s on 16 vCPUs (AMD EPYC).", "r²SCAN+rVV10 first steps from several poses in the DFT code, 3 runs (157 atoms): 247 to 737 s each on 8 vCPUs (AMD EPYC).", "r²SCAN+rVV10 relaxation, 2 runs (157 atoms): 66 to 431 s each on 8 vCPUs (AMD EPYC).", "run in the DFT code that needed more memory, 2 runs: 234 to 242 s each on 8 vCPUs (AMD EPYC).", "r²SCAN+rVV10 single point, 2 runs (157 atoms): 271 to 275 s each on 16 vCPUs (AMD EPYC).", "rev-vdW-DF2 and RPBE single points (157 atoms): 90 s on 8 vCPUs (AMD EPYC).", "HSE06 single point (157 atoms): 18 s on one H200.", "ωB97M-V single point (157 atoms): 33 s on one H200."]}